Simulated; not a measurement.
{"material": "amorphous Si₀.₈Hf₀.₂O₂ on monolayer WSe₂", "family": "amorphous insulators on monolayer channels", "design": {"channel": "WSe2", "host": "Si", "guest": "Hf", "share": 0.2, "nitrogen": 0}, "what": "one cell of amorphous Si₀.₈Hf₀.₂O₂", "formula": "Hf7O70Si28", "method": "Quenched from the melt with the learned potential PET-MAD, which also gave the vibrations, and relaxed with its cell in r²SCAN (our DFT code). The gap with vibrations is from one snapshot, so its difference from the gap at rest is noisy. A gap is at Γ. It passes over one filled level for every 20 anions, and up to as many empty ones that are spread over fewer than ten atoms. The optical permittivity is from r²SCAN in VASP.", "check_against_measurements": {"summary": "This method failed its check, against 20 barriers for holes by photoemission on MoS₂ and WS₂ of one or more layers. A change of insulator was 1.31 eV off (root mean square), where 0.5 was allowed and predicting no change gives 1.28. The values were 1.0 eV off, and the worst, one each of TiO₂ and ZnO, 2.5 eV. Three changes of channel on silica were 0.95 eV off, against 0.57. Six conduction edges by internal photoemission were from 0.4 eV too low to 1.4 eV too high. These figures are from before hydrogen was tethered to the anions in the melt. The channel's gap, which the barrier for electrons subtracts, is unchecked, as are the density, the permittivity and the bonds.", "properties": {}}, "caveats": ["By our own rule, a cell is partly crystallised if its cations' strongest Bragg peak is over half a perfect crystal's. Glassy ones have 0.15 to 0.4 of it, and some lie between.", "The hybrid's gaps of these glasses can miss those of real films by about 2 eV either way. Silica's is 9.9 eV against a measured 8.9 (Afanas'ev and Stesmans, 2000)."], "quench_ps": 13.8, "partly_crystallised": false, "density_g_cm3": 3.266, "optical_permittivity_zz": 2.364, "gap_ev": {"r2scan": 5.84, "hse06": 6.98, "dielectric_dependent_pbe0": 8.987, "dielectric_dependent_pbe0_with_vibrations": 9.747}, "cations": {"Hf": {"anions_around": 5.0, "median_bond_angstrom": 1.994}, "Si": {"anions_around": 4.0, "median_bond_angstrom": 1.621}}, "largest_force_left_ev_angstrom": 0.02, "structure_from_learned_potential": {"lattice_angstrom": [[11.746, 0.0, 0.0], [0.0, 11.746, 0.0], [0.0, 0.0, 11.746]], "sites_fractional": [["O", 0.1219, 0.3254, 0.7664], ["O", 0.057, 0.1758, 0.3799], ["O", 0.0345, 0.3042, 0.9896], ["O", 0.3382, 0.8191, 0.79], ["O", 0.9312, 0.2869, 0.52], ["O", 0.6146, 0.4694, 0.4669], ["Si", 0.4888, 0.418, 0.4934], ["Si", 0.9121, 0.4148, 0.4665], ["Si", 0.7331, 0.6586, 0.2742], ["Si", 0.4591, 0.0097, 0.993], ["Si", 0.0826, 0.7096, 0.9425], ["Hf", 0.0636, 0.6645, 0.4737], ["Si", 0.7188, 0.0808, 0.3354], ["O", 0.183, 0.0261, 0.4831], ["O", 0.1875, 0.2292, 0.5617], ["O", 0.9004, 0.9709, 0.8785], ["Si", 0.3535, 0.2294, 0.8771], ["O", 0.8376, 0.1537, 0.7343], ["O", 0.4473, 0.0005, 0.6932], ["Si", 0.4591, 0.8892, 0.7723], ["O", 0.8233, 0.7475, 0.216], ["O", 0.3253, 0.2299, 0.7358], ["Si", 0.9431, 0.1651, 0.4562], ["Hf", 0.2947, 0.674, 0.0686], ["O", 0.0185, 0.4996, 0.4478], ["O", 0.6749, 0.6299, 0.6181], ["O", 0.3461, 0.6067, 0.7161], ["O", 0.7645, 0.6325, 0.4077], ["O", 0.7555, 0.5392, 0.2056], ["O", 0.0365, 0.9769, 0.061], ["Si", 0.8998, 0.2816, 0.0142], ["Si", 0.9131, 0.0099, 0.0092], ["O", 0.8352, 0.1324, 0.3803], ["Si", 0.6494, 0.7662, 0.6411], ["O", 0.8209, 0.9324, 0.0799], ["O", 0.2282, 0.9392, 0.2464], ["O", 0.2141, 0.6343, 0.5335], ["O", 0.4435, 0.353, 0.3787], ["Si", 0.7178, 0.2187, 0.737], ["O", 0.4565, 0.1884, 0.2306], ["O", 0.0604, 0.8389, 0.4657], ["O", 0.7358, 0.3559, 0.7198], ["O", 0.4352, 0.1422, 0.4616], ["Si", 0.112, 0.2558, 0.8877], ["O", 0.1987, 0.5536, 0.1321], ["O", 0.6124, 0.8195, 0.5214], ["O", 0.9734, 0.667, 0.611], ["Hf", 0.9671, 0.0483, 0.7501], ["O", 0.8194, 0.5519, 0.8116], ["O", 0.9825, 0.4994, 0.2072], ["Hf", 0.4753, 0.1572, 0.6202], ["O", 0.9923, 0.7544, 0.8537], ["O", 0.6161, 0.7303, 0.2782], ["Si", 0.3232, 0.686, 0.8237], ["O", 0.6777, 0.1628, 0.2339], ["O", 0.823, 0.4781, 0.5506], ["O", 0.8438, 0.3444, 0.9068], ["O", 0.5461, 0.791, 0.7274], ["O", 0.0748, 0.1313, 0.8449], ["O", 0.6439, 0.2122, 0.8587], ["Si", 0.3044, 0.5525, 0.5966], ["O", 0.0749, 0.7025, 0.247], ["O", 0.8798, 0.1452, 0.0231], ["O", 0.3928, 0.1065, 0.9199], ["O", 0.4122, 0.5317, 0.5152], ["O", 0.4805, 0.3298, 0.5972], ["Si", 0.4047, 0.2227, 0.354], ["Si", 0.2191, 0.3062, 0.6702], ["Si", 0.7148, 0.5518, 0.5107], ["Si", 0.7635, 0.4297, 0.8339], ["O", 0.4511, 0.3226, 0.8965], ["O", 0.4463, 0.9285, 0.3034], ["Hf", 0.0904, 0.8745, 0.1854], ["Si", 0.857, 0.4437, 0.219], ["O", 0.5062, 0.922, 0.8995], ["Si", 0.0672, 0.5933, 0.1586], ["O", 0.9682, 0.0568, 0.5434], ["Si", 0.8344, 0.8839, 0.207], ["O", 0.0723, 0.9345, 0.6727], ["O", 0.6279, 0.0382, 0.4248], ["O", 0.2504, 0.4298, 0.6261], ["Hf", 0.5886, 0.8762, 0.3696], ["O", 0.1606, 0.7851, 0.0369], ["O", 0.2674, 0.2059, 0.3475], ["Si", 0.3539, 0.8974, 0.2094], ["O", 0.7326, 0.9463, 0.28], ["O", 0.3752, 0.9457, 0.081], ["O", 0.638, 0.1622, 0.6417], ["O", 0.3533, 0.7589, 0.1944], ["O", 0.9516, 0.9201, 0.2659], ["O", 0.0163, 0.6271, 0.0317], ["Si", 0.076, 0.9542, 0.5372], ["O", 0.5578, 0.0661, 0.0704], ["O", 0.1938, 0.6553, 0.8765], ["O", 0.2387, 0.2622, 0.9415], ["Si", 0.5843, 0.3137, 0.9336], ["Si", 0.5689, 0.1774, 0.1514], ["Hf", 0.8818, 0.6918, 0.7434], ["O", 0.5887, 0.2853, 0.0687], ["O", 0.6446, 0.4349, 0.9072], ["O", 0.7688, 0.8073, 0.6981], ["O", 0.3975, 0.6567, 0.9372], ["O", 0.8493, 0.3899, 0.3449], ["O", 0.8506, 0.3423, 0.1271], ["Si", 0.1797, 0.1585, 0.4413]]}, "structure_after_r2scan": {"lattice_angstrom": [[12.157, 0.065, 0.087], [0.065, 11.425, 0.063], [0.087, 0.063, 11.554]], "sites_fractional": [["O", 0.137, 0.3499, 0.7641], ["O", 0.0542, 0.1821, 0.3763], ["O", 0.0349, 0.3229, 0.9815], ["O", 0.3455, 0.8128, 0.7943], ["O", 0.9258, 0.2834, 0.525], ["O", 0.6169, 0.4618, 0.4586], ["Si", 0.4924, 0.4215, 0.4923], ["Si", 0.9061, 0.4144, 0.4696], ["Si", 0.7348, 0.663, 0.2718], ["Si", 0.458, 0.0113, 0.001], ["Si", 0.0864, 0.7092, 0.9504], ["Hf", 0.0676, 0.6588, 0.4673], ["Si", 0.7178, 0.0909, 0.3328], ["O", 0.1764, 0.0249, 0.4777], ["O", 0.1739, 0.2252, 0.5666], ["O", 0.9194, 0.9682, 0.8773], ["Si", 0.3526, 0.2353, 0.8761], ["O", 0.8301, 0.1437, 0.7364], ["O", 0.4493, 0.9996, 0.6999], ["Si", 0.4622, 0.8844, 0.7794], ["O", 0.8293, 0.7508, 0.2213], ["O", 0.325, 0.2303, 0.7327], ["Si", 0.9406, 0.1651, 0.4505], ["Hf", 0.2906, 0.6588, 0.0715], ["O", 0.0127, 0.4945, 0.4497], ["O", 0.6572, 0.6215, 0.6159], ["O", 0.3317, 0.599, 0.713], ["O", 0.7577, 0.6342, 0.4077], ["O", 0.7589, 0.5415, 0.2014], ["O", 0.0428, 0.9707, 0.0668], ["Si", 0.9066, 0.2877, 0.0084], ["Si", 0.9269, 0.0083, 0.01], ["O", 0.8334, 0.1369, 0.3768], ["Si", 0.6491, 0.7617, 0.6418], ["O", 0.8309, 0.9369, 0.0803], ["O", 0.2279, 0.9301, 0.2554], ["O", 0.2177, 0.6323, 0.5182], ["O", 0.4383, 0.3567, 0.3813], ["Si", 0.714, 0.2118, 0.7351], ["O", 0.4553, 0.1877, 0.2357], ["O", 0.0615, 0.8373, 0.4546], ["O", 0.7343, 0.3519, 0.7151], ["O", 0.4247, 0.1404, 0.4679], ["Si", 0.1164, 0.2717, 0.8827], ["O", 0.1935, 0.5415, 0.1434], ["O", 0.6151, 0.8245, 0.5218], ["O", 0.981, 0.6678, 0.6108], ["Hf", 0.9702, 0.0559, 0.745], ["O", 0.8197, 0.5532, 0.8045], ["O", 0.98, 0.4918, 0.2131], ["Hf", 0.48, 0.1566, 0.6223], ["O", 0.0002, 0.7508, 0.8576], ["O", 0.6223, 0.7386, 0.2704], ["Si", 0.3229, 0.6767, 0.8259], ["O", 0.6752, 0.1752, 0.2298], ["O", 0.8181, 0.4807, 0.5527], ["O", 0.8423, 0.3432, 0.9012], ["O", 0.5518, 0.7888, 0.7339], ["O", 0.0733, 0.15, 0.8314], ["O", 0.6369, 0.2107, 0.8569], ["Si", 0.3084, 0.5535, 0.584], ["O", 0.0721, 0.6925, 0.2626], ["O", 0.899, 0.1475, 0.0198], ["O", 0.3952, 0.1124, 0.9262], ["O", 0.4232, 0.5434, 0.5131], ["O", 0.4874, 0.3326, 0.6004], ["Si", 0.3982, 0.2241, 0.3581], ["Si", 0.2233, 0.3081, 0.6639], ["Si", 0.7087, 0.5478, 0.5091], ["Si", 0.7618, 0.4294, 0.8281], ["O", 0.4491, 0.3299, 0.8879], ["O", 0.4408, 0.9164, 0.313], ["Hf", 0.0903, 0.8712, 0.2009], ["Si", 0.8559, 0.4428, 0.2194], ["O", 0.5023, 0.9174, 0.9092], ["Si", 0.0669, 0.5844, 0.1677], ["O", 0.966, 0.0524, 0.5371], ["Si", 0.8388, 0.8907, 0.2115], ["O", 0.0688, 0.9311, 0.6703], ["O", 0.6223, 0.0509, 0.4186], ["O", 0.2646, 0.4211, 0.5967], ["Hf", 0.5883, 0.8824, 0.3683], ["O", 0.1607, 0.7793, 0.0511], ["O", 0.2645, 0.2122, 0.3502], ["Si", 0.3511, 0.89, 0.2171], ["O", 0.735, 0.9532, 0.2804], ["O", 0.3736, 0.952, 0.0918], ["O", 0.6385, 0.1542, 0.6388], ["O", 0.3513, 0.7493, 0.1926], ["O", 0.9504, 0.9273, 0.2722], ["O", 0.02, 0.6242, 0.04], ["Si", 0.0734, 0.9513, 0.5325], ["O", 0.5567, 0.065, 0.0757], ["O", 0.1979, 0.6546, 0.887], ["O", 0.2381, 0.2667, 0.9399], ["Si", 0.578, 0.3185, 0.9278], ["Si", 0.5645, 0.182, 0.1535], ["Hf", 0.8908, 0.695, 0.7443], ["O", 0.5742, 0.2926, 0.0662], ["O", 0.645, 0.4381, 0.9014], ["O", 0.7689, 0.7969, 0.6918], ["O", 0.3929, 0.6357, 0.938], ["O", 0.8445, 0.3882, 0.3479], ["O", 0.8524, 0.3423, 0.124], ["Si", 0.1729, 0.1622, 0.4395]]}, "run_times": ["r²SCAN and HSE06 on the channel in our DFT code, 2 runs (3 to 12 atoms): 24 to 45 s each on 16 vCPUs (AMD EPYC, Intel Xeon).", "melt, quench and vibrations of the glass with PET-MAD, 6 runs (105 atoms): 878 to 936 s each on 4 vCPUs (Intel Xeon).", "r²SCAN relaxation of the glass in our DFT code, 6 runs (105 atoms): 92 to 231 s each on 16 vCPUs (AMD EPYC, Intel Xeon).", "levels of the glass in our DFT code, once with HSE06 and twice with dielectric-dependent PBE0, 6 runs (105 atoms): 227 to 608 s each on 16 vCPUs (AMD EPYC, Intel Xeon).", "melt and quench of the film with PET-MAD, 16 runs (147 atoms): 2,229 to 2,864 s each on 4 vCPUs (AMD EPYC).", "relaxation of the sheet on the film with PET-MAD and D3, 16 runs (183 atoms): 374 to 1,262 s each on 4 vCPUs (AMD EPYC).", "r²SCAN+rVV10 relaxation of the stack in our DFT code, 16 runs (183 atoms): 107 to 355 s each on 16 vCPUs (AMD EPYC, Intel Xeon)."]}